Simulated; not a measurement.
{"formula": "Ag2Zr(BO3)2", "space_group": "C2/m", "property": "lattice thermal conductivity", "of": {"temperature_K": 300}, "method": {"name": "harmonic phonons by finite displacements in r²SCAN", "program": "Our DFT code for the forces and phonopy 4.13 for the interpolation, with our own scripts for the force constants and sums", "known_error": "In our tests of r²SCAN, 11 of 136 crystals with a measured structure had an imaginary mode, and in 7 crystals whose lowest mode was at 20i to 73i cm⁻¹, VASP's lay within 9 cm⁻¹ of it."}, "notes": ["The remaining notes are on the crystal's structure and ground state.", "r²SCAN puts Cu's and Ag's filled d levels too high, so such a compound's gap is typically 0.8 to 1.5 eV too narrow, and can close."], "caution": "Some of these results are doubtful; see the notes after them.", "values": {"conductivity_W_per_m_K": null}, "structure": {"cell": {"a": 9.078, "b": 5.266, "c": 6.596, "beta": 124.36}, "sites": [["Ag", "4i", 0.1889, 0, 0.6348], ["Zr", "2a", 0, 0, 0], ["B", "4i", 0.4375, 0, 0.2256], ["O", "4i", 0.2744, 0, 0.1885], ["O", "8j", 0.0232, 0.2756, 0.2457]], "relaxed_in": "r²SCAN", "starting_structure": "a calculated one from the Alexandria database"}, "ground_state": {"method": "r²SCAN", "program": "our DFT code", "energy_above_hull_meV_per_atom": 50, "magnetic_order": "none"}, "notes_on_the_results": {"notes": ["No conductivity was calculated, since the Boltzmann equation needs every phonon to be real.", "There are imaginary modes at 6 of the 6 wavevectors that were calculated. The lowest calculated mode is 144i cm⁻¹ at Γ. It has 100% of its kinetic energy on O. O moves furthest. So the crystal would distort at 0 K, unless zero-point motion prevents it. Heat can make such a structure stable, which harmonic phonons can't show."]}, "run_times": {"this_property": ["Our DFT code, r²SCAN single point, 23 runs (11 atoms, 192 k-points): 9 to 23 s each on 4 vCPUs, summing to 6.6 min.", "Our DFT code, r²SCAN single point, 69 runs (22 atoms, 96 k-points): 8 to 44 s each on 16 vCPUs, summing to 20 min.", "Our DFT code, r²SCAN DFPT permittivity and Born charges with their ground state (11 atoms, 100 k-points, further k-points of its own for the field's response): 26 s on 16 vCPUs (Intel Xeon).", "phonopy, phonon spectrum and thermal properties from given force constants (11 atoms): 6 s on 4 vCPUs (AMD EPYC).", "phonopy, phonon density of states from given force constants (11 atoms): 3 s on 4 vCPUs (AMD EPYC).", "Together these used 5.9 vCPU-hours."]}}